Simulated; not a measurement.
{"formula": "CaPdZn11", "space_group": "C2/m", "property": "electric field gradients and quadrupole couplings", "method": {"name": "r²SCAN", "program": "our DFT code", "known_error": "In our tests on 74 crystals, 83 quadrupole couplings of various elements lay typically 10% from the measured ones, and within 25% four times in five, though small ones can be far off."}, "notes": ["The gradients are for atoms at rest. Vzz is the tensor's principal value of largest size. A coupling is the size of eQVzz/h, for the isotope's tabulated quadrupole moment Q (Stone, IAEA, INDC(NDS)-0833, 2021). A site's number counts its element's sites in the structure's order.", "The gradient at Pd is what is left of large parts that cancel. In our repeats of gradients over 0.3 × 10²¹ V/m² that passed our other checks, our DFT code's and VASP's sizes differed by over a quarter at 3 of 36 sites of Pd and 12 of 55 of Pt."], "caution": "Some of these results are doubtful; see the notes after them.", "structure": {"cell": {"a": 5.12, "b": 12.63, "c": 6.686, "beta": 111.64}, "sites": [["Ca", "2a", 0, 0, 0], ["Pd", "2c", 0, 0, 0.5], ["Zn", "2d", 0, 0.5, 0.5], ["Zn", "4e", 0.25, 0.25, 0], ["Zn", "8j", 0.1079, 0.3884, 0.2197], ["Zn", "8j", 0.1666, 0.176, 0.356]], "relaxed_in": "r²SCAN", "starting_structure": "a calculated one from the Alexandria database"}, "values": {"sites": {"Ca": {"Vzz_1e21_V_per_m2": -1.0, "asymmetry": 0.13, "isotope": "43Ca", "quadrupole_coupling_size_MHz": 0.988, "highest_NQR_line_MHz": 0.211}, "Pd": {"Vzz_1e21_V_per_m2": 0.84, "asymmetry": 0.99, "isotope": "105Pd", "quadrupole_coupling_size_MHz": 13.5, "highest_NQR_line_MHz": 3.57}, "Zn1": {"Vzz_1e21_V_per_m2": -4.79, "asymmetry": 0.42, "Vzz_axis": "towards a neighbouring Pd", "isotope": "67Zn", "quadrupole_coupling_size_MHz": 14.1, "highest_NQR_line_MHz": 4.1}, "Zn2": {"Vzz_1e21_V_per_m2": -1.02, "asymmetry": 0.37, "Vzz_axis": "at 29° to its shortest bond (to Zn)", "isotope": "67Zn", "quadrupole_coupling_size_MHz": 3.02, "highest_NQR_line_MHz": 0.882}, "Zn3": {"Vzz_1e21_V_per_m2": -3.23, "asymmetry": 0.78, "Vzz_axis": "towards a neighbouring Pd", "isotope": "67Zn", "quadrupole_coupling_size_MHz": 9.52, "highest_NQR_line_MHz": 2.61}, "Zn4": {"Vzz_1e21_V_per_m2": 2.79, "asymmetry": 0.63, "Vzz_axis": "at 84° to its shortest bond (to Zn)", "isotope": "67Zn", "quadrupole_coupling_size_MHz": 8.24, "highest_NQR_line_MHz": 2.32}}}, "ground_state": {"method": "r²SCAN", "program": "our DFT code", "energy_above_hull_meV_per_atom": 38, "magnetic_order": "none"}, "notes_on_the_results": {"notes": ["At Zn2, a coarser mesh of k-points changes the gradient by 10%.", "At Ca and Pd, a coarser mesh of k-points may change the gradient by up to a quarter, or by 0.04 × 10²¹ V/m² where it is small.", "Where the asymmetry is near 1, Vzz's sign and axis say little."]}, "run_times": {"this_property": ["Our DFT code, r²SCAN single point with electric field gradients, 2 runs (13 atoms): 18 s (450 k-points) and 39 s (1,029 k-points) on 16 vCPUs (AMD EPYC)."]}}